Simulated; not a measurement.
{"material": "amorphous Ge₃₅Sb₂₄Te₂₉S₁₂", "nominal_atomic_percent": {"Ge": 35.0, "S": 12.0, "Sb": 24.0, "Te": 29.0}, "how_its_cells_were_made": "A learned potential (a NEP) cooled 6 melts of about 100 atoms (starting temperature 1200 K) at 0.7 K/ps, under 0.3 GPa, and another, PET-MAD, annealed them. VASP, in r²SCAN+rVV10 without spin, then relaxed each glass's atoms and volume at 0 K. The melts were cooled under a load, which was chosen to bring six trial glasses near their measured densities. So fast a quench leaves more disorder than a real glass has, and the composition may really crystallise or unmix.", "cell": "Number 4 of 6. One cell's values scatter about the glass's.", "atoms_in_the_cell": {"Ge": 35, "S": 12, "Sb": 24, "Te": 29}, "structure": {"method": "A learned potential's quench, last relaxed in r²SCAN+rVV10 by our DFT code.", "cubic_cell_side_angstrom": 14.352, "positions_angstrom": {"Ge": [[1.56, 11.65, 0.38], [6.34, 2.33, 6.47], [9.06, 10.83, 12.79], [0.66, 1.13, 5.46], [2.48, 7.43, 4.98], [3.68, 13.67, 7.34], [2.1, 13.11, 12.82], [10.95, 10.39, 4.44], [3.69, 8.86, 6.88], [5.77, 6.33, 4.86], [9.42, 11.04, 8.44], [5.43, 6.46, 8.98], [2.0, 1.05, 13.78], [2.1, 6.24, 0.78], [1.46, 11.99, 10.69], [1.41, 13.19, 2.25], [5.69, 10.51, 8.52], [8.23, 13.38, 14.16], [3.39, 10.2, 1.03], [14.1, 4.48, 5.23], [4.17, 9.59, 13.09], [11.24, 11.04, 1.04], [12.61, 1.61, 8.3], [0.81, 3.51, 12.01], [12.98, 1.06, 3.99], [0.94, 7.1, 11.85], [9.37, 13.89, 3.4], [5.33, 13.78, 0.87], [6.9, 14.18, 6.04], [7.71, 7.57, 11.54], [8.36, 3.88, 9.95], [9.13, 8.13, 1.39], [13.79, 5.14, 9.13], [7.15, 0.36, 9.75], [1.7, 12.43, 8.24]], "S": [[10.84, 8.2, 3.3], [3.43, 6.81, 8.09], [7.67, 9.57, 7.55], [5.97, 8.32, 10.13], [0.6, 3.99, 3.19], [0.72, 3.06, 6.68], [7.01, 0.01, 3.75], [5.46, 12.41, 6.66], [10.5, 9.2, 14.1], [14.13, 10.4, 14.13], [7.41, 1.14, 11.85], [1.46, 5.23, 10.43]], "Sb": [[7.44, 4.71, 13.84], [6.74, 2.48, 1.27], [3.1, 0.81, 1.74], [3.54, 4.96, 4.64], [8.52, 2.09, 8.02], [11.03, 1.49, 5.8], [12.83, 3.13, 2.26], [3.74, 4.4, 1.82], [13.54, 9.05, 1.74], [2.69, 12.18, 4.34], [11.13, 6.57, 11.54], [4.32, 3.09, 8.21], [4.97, 11.66, 2.63], [13.16, 14.22, 11.53], [7.86, 10.12, 5.08], [10.8, 0.21, 9.92], [9.69, 2.29, 11.71], [9.47, 7.62, 5.36], [3.3, 0.62, 5.05], [13.12, 13.29, 2.38], [7.79, 2.82, 3.99], [1.99, 8.37, 2.4], [5.69, 6.46, 1.01], [5.67, 4.28, 10.51]], "Te": [[4.42, 0.62, 9.61], [3.49, 2.88, 12.75], [11.52, 4.26, 5.16], [9.26, 13.05, 6.37], [9.28, 1.3, 1.02], [3.75, 6.81, 13.12], [13.9, 13.64, 7.12], [12.33, 3.95, 11.19], [9.62, 6.04, 9.15], [7.05, 5.76, 7.04], [9.91, 5.61, 0.48], [6.72, 9.2, 13.58], [5.55, 8.82, 4.08], [10.95, 12.85, 13.38], [13.26, 11.6, 10.44], [0.78, 1.46, 10.01], [13.24, 7.75, 10.04], [8.68, 11.63, 1.97], [0.01, 6.98, 5.78], [7.8, 5.7, 3.36], [9.71, 9.27, 10.68], [13.78, 1.51, 14.34], [14.1, 5.84, 14.09], [11.37, 9.27, 6.86], [2.82, 9.75, 10.71], [7.34, 12.13, 10.22], [13.64, 10.89, 4.03], [4.66, 12.72, 12.8], [1.24, 9.9, 7.7]]}}, "density": {"method": "The volume that VASP's r²SCAN+rVV10 gave after the learned potential's quench.", "known_error": "It was about 4% under the measured density in 32 chalcogenide glasses and films.", "g_per_cm3": 5.36}, "thermal_conductivity": {"method": "Calculated by the harmonic theory of Allen and Feldman, in r²SCAN+rVV10 without spin, by our plane-wave PAW DFT code. That relaxed the cell's atoms again at its volume, to 0.003 eV/Å, and found its force constants by perturbation theory, at 300 eV and Γ. They were interpolated to 4×4×4 wavevectors. The long-ranged forces of the Born charges are left out in this cell, where the filled and empty levels at that k-point, which may be a defect's, lie within 0.5 eV, and the levels there are smeared by 0.05 eV. A mode's diffusivity sums its couplings to the others by the heat flux, and we gave that sum's delta function a Gaussian's standard deviation of 0.37 meV, which is four spacings of the lower half of the modes. The modes have Bose–Einstein statistics, and the structure is frozen at every temperature. Anharmonicity, the long free paths of sound waves, any electrons' heat and a film's interfaces are left out.", "known_error": "It usually reads low, and it failed its check on changes. For about 35 chalcogenide glasses and films at room temperature, it gave a median of about 0.75 of the measured value, and 0.6 to 1.15 for eight in ten. Most bulk selenides read about 0.7, as did Ge₂Sb₂Te₅, the best-measured film, while one laboratory's films and two Te-rich glasses mostly read high. It followed the changes among bulk Ge–Ga–Se glasses, but among like tellurides it did worse than assuming none. Other temperatures are unchecked, and many such glasses soften or crystallise below 600 K.", "at_300_k_w_per_m_k": 0.156, "along_x_y_and_z_at_300_k_w_per_m_k": [0.135, 0.175, 0.159], "by_temperature_w_per_m_k": {"100 K": 0.144, "150 K": 0.151, "200 K": 0.154, "250 K": 0.156, "300 K": 0.156, "400 K": 0.157, "500 K": 0.157, "600 K": 0.158}}, "run_times": ["r²SCAN+rVV10 relaxation, perturbation theory and Allen–Feldman sums in our DFT code (100 atoms): 952 s on 16 vCPUs (AMD EPYC)."]}